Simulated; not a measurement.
{"formula": "Ba2RuIrGe2", "space_group": "P-4m2", "property": "one free layer's structure and bands, and the energy to peel it off the crystal", "method": {"name": "r²SCAN+rVV10", "program": "dft", "known_error": "Layers with moments or a Hubbard U are all but untested against measurement, and in our tests of r²SCAN+rVV10 on others its exfoliation energies lay within the wide scatter of measurements for three crystals and 35% under the one measurement for a fourth, and of gapless layers only graphene has been compared, whose work function it put 0.3 eV too low."}, "notes": ["Those differ slightly, which adds to the error of any difference between the runs, and can by itself fail a check.", "The layer's values leave out spin–orbit coupling.", "r²SCAN can give a metal moments that the real one lacks, so the layer's may be false, and so may the bands that it has with them.", "The layer was relaxed with about 14 Å of vacuum between its images, keeping its symmetry, and wasn't tested for distortions or unstable vibrations. Its cell is converged to about 0.3% by its stress, with any steps made between relaxations in fixed cells.", "The space group and the ground state are the bulk crystal's, as are the sizes of the errors in the later notes, though their warnings about the method hold for the layer too."], "caution": "Some of these results are doubtful; see the notes after them.", "structure": {"free_layer": {"layer_group_in_its_standard_setting": "p-4m2", "cell": {"a": 4.281, "b": 4.281, "gamma": 90.0}, "columns": ["element", "x", "y", "height_Å"], "atoms": [["Ba", 0.5, 0.0, -2.63], ["Ba", 0.0, 0.5, 2.63], ["Ru", 0.0, 0.0, 0.0], ["Ir", 0.5, 0.5, 0.0], ["Ge", 0.0, 0.5, -1.219], ["Ge", 0.5, 0.0, 1.219]], "relaxed_in": "r²SCAN+rVV10"}, "bulk_crystal": {"cell": {"a": 4.318, "c": 8.261}, "sites": [["Ba", "2g", 0, 0.5, 0.3093], ["Ru", "1a", 0, 0, 0], ["Ir", "1b", 0.5, 0.5, 0], ["Ge", "2g", 0, 0.5, 0.8527]], "relaxed_in": "r²SCAN+rVV10", "starting_structure": "a calculated one from the Open Quantum Materials Database"}}, "values": {"exfoliation_energy_meV_per_Å2": 32.0, "exfoliation_energy_meV_per_atom": 99, "layer_band_gap_eV": 0.0, "layer_states_at_fermi_level_per_eV_per_atom": 0.82, "layer_work_function_eV": 2.39, "layer_magnetic_order": "ferromagnetic", "layer_net_moment_μB_per_formula_unit": 0.48, "layer_thickness_between_outermost_nuclei_Å": 5.26, "layer_strain_when_freed_percent": -0.8, "layer_spacing_in_the_crystal_Å": 8.26, "shortest_contact_between_layers_Å": 4.39}, "ground_state": {"method": "r²SCAN+rVV10", "program": "dft", "energy_above_hull_meV_per_atom": 2, "magnetic_order": "none"}, "notes_on_the_results": {"notes": ["Unlike the crystal, the free layer has moments, from a start with parallel spins, which alone was tried.", "The shortest contact between the crystal's layers is Ba–Ba, which may be partly a chemical bond, unlike those in the van der Waals crystals of our tests."]}, "run_times": {"this_property": ["r²SCAN+rVV10 single point (6 atoms, 1,352 k-points): 22 s on 4 vCPUs (AMD EPYC).", "r²SCAN+rVV10 single point (6 atoms, 1,352 k-points): 24 s on 16 vCPUs (AMD EPYC).", "r²SCAN+rVV10 single point, 4 runs (6 atoms, 169 k-points, cell with vacuum): from 21 s to 89 s (spin-polarised) on 4 vCPUs (AMD EPYC), summing to 4.6 min.", "r²SCAN+rVV10 relaxation in a fixed cell, 3 runs (6 atoms, 169 k-points, spin-polarised, cell with vacuum): from 76 s (4 steps) to 1.9 min (5 steps) on 16 vCPUs (AMD EPYC), summing to 4.6 min.", "r²SCAN+rVV10 single point with band energies (6 atoms, 169 k-points, bands at 77 k-points, spin-polarised, cell with vacuum): 47 s on 16 vCPUs (AMD EPYC).", "Together these used 1.9 vCPU-hours."]}}